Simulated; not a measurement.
{"formula": "YTa3O9", "space_group": "P2_1/m", "property": "Seebeck coefficient against doping and temperature", "of": {"carriers": "holes"}, "method": {"name": "Boltzmann equation at a constant relaxation time, on HSE06's bands with spin–orbit coupling, as our own script fitted them to its levels and r²SCAN's", "program": "The DFT code and BoltzTraP2 26.3.1", "known_error": "In our only tests with gaps over 1 eV in r²SCAN, on three oxides and TiCoSb, whose gaps reach 2.2 eV, it fell short of all 14 measured coefficients, typically by a third. Our checks add no k-points between the lines that a note describes, so a value can occasionally be off by several times what they show, above all where many bands cross near an edge, as in a supercell."}, "notes": ["Each mass is that of one parabolic band with as many holes and the same conductivity or Seebeck coefficient.", "The values without an axis are for grains of all orientations side by side. In so low a symmetry the axes are the conductivity's principal ones, which are found anew at each doping and temperature.", "While one sign of carrier conducts, the coefficient depends on how the relaxation time changes with energy, and not on its length. The second set of values has scattering in proportion to the density of states, which in doped crystals missed measurements by more, nearly always falling short, and sometimes had the wrong sign.", "Doping only moves the Fermi level in the static crystal's bands, which is crude at 10²¹ per cm³. Phonon drag and polarons are left out, and whether the crystal can be so doped or so heated isn't calculated.", "The remaining notes are on the crystal's structure and ground state.", "In a wide-gap oxide of Ti, V, Nb, Ta, Mo or W, the gap in r²SCAN is typically 0 to 15% below the measured edge of absorption, by our tests."], "caution": "Some of these results are doubtful; see the notes after them.", "structure": {"cell": {"a": 5.261, "b": 7.449, "c": 8.221, "beta": 92.45}, "sites": [["Y", "2e", 0.034, 0.25, 0.4351], ["Ta", "2a", 0, 0, 0], ["Ta", "4f", 0.4724, 0.0076, 0.6978], ["O", "2e", 0.0994, 0.25, 0.979], ["O", "2e", 0.3357, 0.25, 0.6546], ["O", "2e", 0.4232, 0.25, 0.3126], ["O", "4f", 0.148, 0.5641, 0.7844], ["O", "4f", 0.2589, 0.5428, 0.467], ["O", "4f", 0.3254, 0.556, 0.1196]], "relaxed_in": "r²SCAN", "starting_structure": "a calculated one from the Materials Project"}, "values": {"net_doping_per_cm3": [1e+18, 1e+19, 1e+20, 1e+21], "seebeck_coefficient_microvolt_per_K": {"300 K": [743, 545, 348, 158], "600 K": [808, 609, 411, 214], "900 K": [841, 642, 444, 246]}, "seebeck_coefficient_with_scattering_by_density_of_states_microvolt_per_K": {"300 K": [647, 449, 258, 106], "600 K": [758, 560, 363, 173], "900 K": [809, 610, 412, 217]}, "seebeck_coefficient_by_axis_microvolt_per_K": {"best conducting": {"300 K": [748, 550, 353, 163], "600 K": [814, 616, 418, 220], "900 K": [847, 649, 450, 252]}, "second": {"300 K": [733, 534, 338, 147], "600 K": [791, 592, 394, 195], "900 K": [821, 623, 424, 225]}, "third": {"300 K": [735, 536, 340, 155], "600 K": [802, 604, 406, 208], "900 K": [839, 640, 442, 244]}}, "conductivity_over_relaxation_time_1e18_per_ohm_m_s": {"300 K": [0.011, 0.11, 1.1, 9.9], "600 K": [0.0073, 0.073, 0.73, 6.7], "900 K": [0.0053, 0.052, 0.52, 4.9]}, "conductivity_over_relaxation_time_by_axis_1e18_per_ohm_m_s": {"best conducting": {"300 K": [0.022, 0.22, 2.1, 19], "600 K": [0.015, 0.15, 1.4, 13], "900 K": [0.011, 0.11, 1.1, 10]}, "second": {"300 K": [0.0088, 0.088, 0.86, 7.3], "600 K": [0.0051, 0.051, 0.5, 4.5], "900 K": [0.0033, 0.033, 0.33, 3.1]}, "third": {"300 K": [0.0038, 0.038, 0.37, 3.2], "600 K": [0.0023, 0.023, 0.23, 2.1], "900 K": [0.0016, 0.016, 0.16, 1.5]}}, "fermi_level_below_the_valence_band_top_eV": {"300 K": [-0.15, -0.09, -0.03, 0.04], "600 K": [-0.38, -0.26, -0.14, -0.01], "900 K": [-0.62, -0.44, -0.26, -0.08]}, "conductivity_mass_in_electron_masses": {"300 K": [2.5, 2.5, 2.5, 2.9], "600 K": [3.8, 3.8, 3.9, 4.2], "900 K": [5.4, 5.4, 5.4, 5.7]}, "seebeck_mass_in_electron_masses": {"300 K": [6.9, 6.9, 6.9, 6.6], "600 K": [5.7, 5.7, 5.7, 5.4], "900 K": [4.9, 4.9, 4.9, 4.7]}, "highest_power_factor_over_relaxation_time_1e10_W_per_m_K2_s": {"300 K": 25, "600 K": 31, "900 K": 30}, "doping_at_that_power_factor_per_cm3": {"300 K": 8e+20, "600 K": 1e+21, "900 K": 1e+21}, "seebeck_coefficient_at_that_power_factor_microvolt_per_K": {"300 K": 176, "600 K": 214, "900 K": 246}, "gap_of_these_bands_eV": 4.89}, "ground_state": {"method": "r²SCAN", "program": "dft", "energy_above_hull_meV_per_atom": 1, "magnetic_order": "none"}, "notes_on_the_results": {"notes": ["The bands are r²SCAN's, corrected by a fit to HSE06's own levels at 38 k-points. Near the edges the fit misses a point that is left out of it by about 4 meV, on average.", "The bands have a gap of 4.89 eV, against a gap of 3.86 eV in r²SCAN with spin–orbit coupling.", "Within 0.3 eV of their top, the valence bands have maxima at Γ (one valley), at a point near k = (0.17, 0.42, −0.15) (4 valleys, 0.01 eV lower), at a point near k = (0.21, 0.5, −0.4) (2 valleys, 0.14 eV lower), at the zone-boundary point k = (0, 0.5, 0) (one valley, 0.15 eV lower) and further off at other points. Here k is in the reciprocal axes of the conventional cell. Valleys with a barrier of under 15 meV between them count as one. Where two bands cross, the interpolation can make the crossing look like a valley.", "The sums count the calculated bands' states within 1.2 eV of the band edges, with BoltzTraP2's limit on the Fermi function's argument (fd._FD_XMAX) set to 60. For the second set, our script finds the mean squared velocity at each energy in bins of 0.005 meV, on up to eight randomly shifted k-meshes.", "BoltzTraP2 interpolated the bands from 800 k-points that symmetry leaves distinct, and misses further points near the edges by about 2 meV. The crystal's lattice planes lie up to 8.2 Å apart, so each k-point near a band edge was put on a line of 12 across the zone, at right angles to those planes. As a check, the sums were repeated with lines of half as many, and with a Fourier series that is smoother from one line to the next, each time with other random shifts. That changes the given tables of Seebeck coefficients and conductivities by 3% or less, with a coefficient's size taken as at least 86 μV/K and at most 500.", "The highest power factor is sought among the dopings of 10¹⁷ to 10²¹ per cm³ that give the coefficient the carriers' own sign, and leave the Fermi level within 0.5 eV of the gap. At 600 and 900 K it is still rising at one of those limits.", "The remaining notes are on the crystal's structure and ground state.", "Learned potentials relaxed some other structures of this formula and put them higher, and DFT didn't calculate them, so one may still be lower."]}, "run_times": {"this_property": ["r²SCAN+SOC single point with band energies, 16 runs (26 atoms, 36 k-points): from 26 s (bands at 8 k-points) to 5.3 min (bands at 65 k-points) on 16 vCPUs, summing to 28 min.", "Gaussian-process model of a hybrid's correction to the bands, 3 runs: 2 to 4 s each on 4 vCPUs (AMD EPYC), summing to 9 s.", "HSE06+SOC single point with band energies, 5 runs (26 atoms, 18 k-points, bands at 6 k-points, light settings): 1.8 to 2.3 min each on 32 vCPUs (AMD EPYC), summing to 10 min.", "BoltzTraP2, band interpolation and Boltzmann transport, 3 runs (26 atoms, 22 bands): from 15 s to 18 s (both of those: 800 irreducible k-points) on 4 vCPUs (AMD EPYC), summing to 49 s.", "BoltzTraP2, band interpolation and search for valleys (26 atoms, 22 bands, 285 irreducible k-points): 3 s on 4 vCPUs (AMD EPYC).", "Together these used 13 vCPU-hours."]}}